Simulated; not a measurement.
{"formula": "C4H10Cu2I2N2", "space_group": "C2/c", "property": "refractive index and optical absorption", "method": {"name": "r²SCAN+rVV10 by independent particles, moved to HSE06's gap, without excitons, local fields, phonons or spin–orbit coupling", "program": "dft", "known_error": "In our tests on 54 crystals with direct gaps over 1.2 eV, it missed the refractive index measured below the gap by 3% on average, while Abbe numbers were about a quarter too high, and absorption near the edge was often only half the measured."}, "notes": ["If p, d or f levels of I form a band edge, spin–orbit coupling mixes them, which can brighten a weak or forbidden transition, though not one that parity forbids, and can shrink the spread between polarisations.", "The onsets share the error of HSE06's gap. In our tests on 80 compounds of Cu or Ag, HSE06 missed the measured gap by 0.35 eV on average, and was usually too narrow.", "The remaining notes are on the crystal's structure and ground state.", "r²SCAN binds monovalent Cu in halides too weakly against divalent Cu and the metal, by 0.3 to 0.5 eV for each Cu atom in our tests against measurement. So it makes the real CuCl, CuBr and CuI unstable, and halides with less Cu too stable.", "r²SCAN+rVV10 puts Cu's and Ag's filled d levels too high, so such a compound's gap is typically 0.6 to 1.1 eV too narrow, and can close."], "caution": "The crystal's structure or ground state is in some doubt; see the notes after the results.", "structure": {"cell": {"a": 8.979, "b": 15.137, "c": 6.935, "beta": 104.13}, "sites": [["N", "8f", 0.1661, 0.1661, 0.4924], ["H", "8f", -0.0224, 0.248, 0.4941], ["H", "8f", 0.1202, 0.3914, 0.5018], ["H", "8f", 0.1331, 0.2559, 0.7051], ["H", "8f", 0.1292, 0.3283, 0.291], ["H", "8f", 0.133, 0.1563, 0.3421], ["Cu", "8f", 0.078, 0.0588, 0.6179], ["C", "8f", 0.1029, 0.2507, 0.5426], ["C", "8f", 0.1646, 0.3303, 0.4535], ["I", "8f", 0.2192, 0.0786, 1.0023]], "relaxed_in": "r²SCAN+rVV10", "starting_structure": "a measured one from the Crystallography Open Database"}, "values": {"refractive_index_at_long_wavelengths": 1.89, "electronic_permittivity": 3.56, "refractive_index_at_589_nm": 1.93, "refractive_index_at_589_nm_by_polarisation": {"along b": 1.89, "at 27° from c": 1.93, "at 41° from a": 1.98}, "birefringence_at_long_wavelengths": 0.081, "birefringence_at_589_nm": 0.091, "abbe_number": 28, "onset_of_direct_absorption_at_1_per_μm_eV": 4.26, "onset_above_band_gap_eV": 0.46, "onset_of_direct_absorption_at_10_per_μm_eV": 4.78, "direct_absorption_at_589_nm_per_μm": 0, "efficiency_of_an_ideal_solar_cell_0.5_μm_thick_by_direct_absorption_percent": 0.0}, "ground_state": {"method": "r²SCAN+rVV10", "program": "dft", "energy_above_hull_meV_per_atom": 152, "magnetic_order": "none"}, "notes_on_the_results": {"notes": ["Every transition is moved up by 1.31 eV, which makes the least direct gap 3.83 eV, as in HSE06. The band gap in HSE06 is 3.80 eV, and without phonons nothing is absorbed between the two.", "The transition across r²SCAN+rVV10's least direct gap, at Γ, is forbidden or nearly so: its Kane energy 2|p|²/m is under 0.01 eV. The first transition at that point whose mean Kane energy is 1 eV or more lies 1.98 eV higher.", "Direct absorption that is under 1 per μm, but can still matter in a thick piece, begins at the least direct gap of 3.83 eV.", "Some polarisation reaches 1 per μm at 4.11 eV, and at 4.43 eV all of them do, a spread of 0.32 eV. The first polarisation lies at 42° from c and the last along c, 42° apart.", "Up to 11 eV, the mean ε₂, smoothed, has peaks of 3.0 at 6.2 eV and 5.4 at 8.3 eV.", "Spin–orbit coupling, which is left out, narrows the band gap by 0.07 eV, but hardly changes the least direct one.", "The remaining notes are on the crystal's structure and ground state.", "Its volume ends 6% smaller than in the measured structure from which it began."]}, "run_times": {"this_property": ["HSE06 single point with band energies (40 atoms, 24 k-points, bands at 3 k-points): 58 s on 16 vCPUs (AMD EPYC).", "r²SCAN+rVV10 single point with independent-particle optics, 2 runs (40 atoms, 45 k-points): 29 s (1 k-point for the optics, 59 empty bands) and 4.0 min (105 empty bands) on 16 vCPUs (AMD EPYC).", "Together these used 88 vCPU-minutes."]}}